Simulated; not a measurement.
{"formula": "Co3O4", "space_group": "Fd-3m", "property": "the elastic constants, and the bulk, shear and Young's moduli", "method": {"name": "small strains, starting from the crystal as relaxed in vdW-DF3-opt2", "program": "VASP 6.6.1", "run_in": "vdW-DF3-opt2", "as_run": ["VASP strained the relaxed crystal, in vdW-DF3-opt2."], "in_general": "The cell is strained slightly along each independent direction, its atoms are relaxed, and the elastic constants are read from the stresses, in the ground state's own method and magnetic order. The moduli are Hill's means for a dense polycrystal at 0 K. They say how a perfect crystal gives at first, and nothing of when it yields or breaks. Our DFT code, VASP or ABINIT gives the forces and stresses, and our own scripts fit the constants to them. Outside our DFT code they also relax the atoms, and they correct VASP's stress for its cutoff."}, "notes": ["VASP strained the relaxed crystal, in vdW-DF3-opt2."], "structure": {"origin_choice": 2, "cell": {"a": 8.045}, "sites": [["Co", "8a", 0.125, 0.125, 0.125], ["Co", "16d", 0.5, 0.5, 0.5], ["O", "32e", 0.2626, 0.2626, 0.2626]], "relaxed_in": "vdW-DF3-opt2", "starting_structure": "a measured one from the Crystallography Open Database"}, "values": {"bulk_modulus_in_GPa": 218, "shear_modulus_in_GPa": 82, "Young's_modulus_in_GPa": 218}, "notes_on_the_results": {"notes": ["Elastic constants in GPa (atoms relaxed under strains of about 1%): C₁₁ = 313, C₁₂ = 171, C₄₄ = 89.9.", "A polycrystal, by Hill's mean: bulk modulus 218 GPa, shear modulus 81.9 GPa, Young's modulus 218 GPa, Poisson's ratio 0.33."]}, "run_times": {"this_calculation": ["The learned potential PET-OMat, finite-difference Hessian to precondition DFT's relaxation, 3 runs (14 atoms): 9 to 10 s each on 4 vCPUs (AMD EPYC), summing to 29 s.", "VASP, vdW-DF3-opt2 relaxation in a fixed cell for the elastic constants, 3 runs (14 atoms, 10×10×10 k-mesh, spin-polarised): from 8.5 min (2 steps) to 55 min (5 steps) on 16 vCPUs (AMD EPYC), summing to 1.8 h.", "Together these used 29 vCPU-hours."]}}